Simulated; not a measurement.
{"formula": "HfTi4Se10", "space_group": "P-3m1", "property": "plasma frequency and Fermi velocity", "method": {"name": "r²SCAN+rVV10", "program": "The DFT code and BoltzTraP2 26.3.1", "known_error": "In our tests on 28 metals, its plasma frequencies missed the measured ones by 13% in the median and were mostly too high, most of all in the magnets Fe and FeSn, at 1.7 and 2.6 times the measured."}, "notes": ["BoltzTraP2 interpolated the bands from 1352 irreducible k-points. The sums over the Fermi surface are at 300 K, without spin–orbit coupling. The plasma frequency is Drude's, unscreened. All electrons are taken to have one mean free path λ, which isn't calculated. Correlations that make electrons heavier are left out."], "caution": "Some of these results are doubtful; see the notes after them.", "structure": {"cell": {"a": 3.592, "c": 30.473}, "sites": [["Hf", "1a", 0, 0, 0], ["Ti", "2c", 0, 0, 0.203], ["Ti", "2c", 0, 0, 0.401], ["Se", "2d", "1/3", "2/3", 0.0534], ["Se", "2d", "1/3", "2/3", 0.2522], ["Se", "2d", "1/3", "2/3", 0.4503], ["Se", "2d", "1/3", "2/3", 0.6483], ["Se", "2d", "1/3", "2/3", 0.8464]], "relaxed_in": "r²SCAN+rVV10", "starting_structure": "a calculated one from the Materials Project"}, "values": {"plasma_frequency_eV": 0.97, "rms_fermi_velocity_1e5_m_per_s": 2.76, "resistivity_times_mean_free_path_1e-16_ohm_m2": 170, "lowest_plasma_frequency_eV": 0.29, "highest_plasma_frequency_eV": 1.17, "resistivity_times_mean_free_path_along_best_axis_1e-16_ohm_m2": 120, "resistivity_times_mean_free_path_along_worst_axis_1e-16_ohm_m2": null}, "ground_state": {"method": "r²SCAN+rVV10", "program": "dft", "energy_above_hull_meV_per_atom": 12, "magnetic_order": "none"}, "notes_on_the_results": {"notes": ["The plasma frequency is 1.17 eV in the ab plane and 0.29 along c, with a root mean square of 0.97. On their own k-mesh, these sums have 0.11 states per eV and atom at the Fermi level.", "The resistivity times λ is 120 × 10⁻¹⁶ Ω m² in the ab plane and 1000 along c, with a harmonic mean of 170. A product of over 999 isn't given as a value, since it is only rough, and the k-mesh's noise can make it far too low.", "In this method it has few carriers, whose number rests on a slight overlap of the bands, so these figures are only rough.", "The remaining notes are on the crystal's structure and ground state.", "The ground state's bands, in r²SCAN+rVV10, touch or overlap only slightly, and that functional can close a real gap.", "Spin–orbit coupling takes the ground state's density of states at the Fermi level from 0.12 to 0.14 per eV per atom."]}, "run_times": {"this_property": ["r²SCAN+rVV10 single point with band energies, 2 runs (15 atoms, 144 k-points): 41 s (bands at 42 k-points) and 58 s (bands at 91 k-points) on 4 vCPUs (Intel Xeon).", "r²SCAN+rVV10 single point with band energies, 5 runs (15 atoms, 144 k-points): from 30 s to 1.7 min (both of those: bands at 320 k-points) on 16 vCPUs, summing to 4.6 min.", "r²SCAN+rVV10 single point with band energies (15 atoms, 144 k-points, bands at 676 k-points): 4 s on one H100 GPU.", "BoltzTraP2, band interpolation and Boltzmann transport, 4 runs (15 atoms): from 4 s (19 bands, 91 irreducible k-points) to 20 s (20 bands, 1,352 irreducible k-points) on 4 vCPUs (AMD EPYC), summing to 36 s.", "Together these used 82 vCPU-minutes and 4 s of an H100."]}}